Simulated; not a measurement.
{"formula": "ScHfC", "space_group": "Pmmn", "property": "Bader charges", "method": {"name": "r²SCAN, with Bader's analysis of the density", "program": "our DFT code", "known_error": "In our tests on over 100 crystals, our DFT code's and VASP's mean charges of an element differed by 0.01 e in the median, and by about 0.3 e at most, in perchlorates, where our DFT code's match a calculation with all the electrons."}, "notes": ["A Bader charge is not an oxidation state: in a salt it's usually smaller, and in an alloy it also counts how the atoms share the space.", "Our own script averages the atoms' charges, and gives any maximum of the density on a bond between two like atoms of a non-metal or metalloid to those atoms.", "Electrons between the atoms, as in an electride, count as an atom's unless the density has a maximum there.", "The values leave out spin–orbit coupling."], "values": {"mean_charges_e": {"Sc": 1.34, "Hf": 1.02, "C": -2.36}, "mean_basin_volumes_Å3": {"Sc": 14.1, "Hf": 20.3, "C": 16.3}}, "structure": {"origin_choice": 2, "cell": {"a": 3.322, "b": 4.609, "c": 6.621}, "sites": [["Sc", "2a", 0.25, 0.25, 0.1382], ["Hf", "2a", 0.25, 0.25, 0.6072], ["C", "2b", 0.25, 0.75, 0.6252]], "relaxed_in": "r²SCAN", "starting_structure": "a calculated one from the Alexandria database"}, "ground_state": {"method": "r²SCAN", "program": "our DFT code", "energy_above_hull_meV_per_atom": 45, "magnetic_order": "none"}, "run_times": {"this_property": ["Our DFT code, r²SCAN single point with Bader charges (6 atoms, 880 k-points): 24 s on 4 vCPUs (AMD EPYC)."]}}